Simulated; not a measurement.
{"material": "amorphous SiO₂/largely crystalline HfO₂ with an oxide layer of 75% Dy and 25% Ba", "family": "dipole layers between amorphous silica and largely crystalline hafnia", "design": {"dopant": "Dy", "codopant": "Ba", "share": 25}, "added_cations_1e14_per_cm2": {"Ba": 1.81, "Dy": 5.44}, "method": "Learned potentials made this structure. NEP89 quenched the two films, and PET-MAD relaxed them, and then, with every mass set to 25 u, melted the middle of the stack at 5000 K, held it at 3200 K for 4.5 ps, cooled it to 1400 K in 9 ps and then to 100 K, and relaxed it. r²SCAN in our DFT code at 500 eV (PAW, Γ point, dipole correction) then relaxed it for up to 12 steps, towards 0.12 eV/Å. Atoms tagged 0 stayed where the potentials put them, and those tagged 2 moved as one body. The undoped stacks' and crystalline oxides' values were calculated beforehand in our DFT code, with the same PAW files. A threshold shift is the vacuum step of a blank, which is the same stack with a layer of HfO₂, less this stack's. The learned potential is poor for open 4f shells, so it melted Y in place of Dy, and only the DFT relaxation tells the two apart. There Dy is trivalent, with its 4f electrons held in the core, so their levels are left out of the gap.", "check_against_measurements": "This method missed its check: for six elements, differences between mean shifts were 0.32 V off, where 0.25 was allowed and predicting no change gives 0.44. That supports a large change's direction, and not its size. The other quantities are unchecked. No measured shift was compared for Ba. Measured with Dy alone, in other stacks: about −0.25 V from a 1 nm cap, of which an unknown share reached the interface (Van Elshocht et al., Journal of Vacuum Science and Technology B 27, 209, 2009).", "limits": "There is no silicon channel, gate metal or fixed charge, and the layer was put at the interface by hand. The potentials have no explicit long-range electrostatics. PET-MAD's energies favour large dipoles more than r²SCAN's do, so it probably exaggerates differences between layers. The slab's free faces can set its gap. The melt's height is fixed by an assumed volume for each oxide, which the added thickness mostly repeats.", "note": "This is one small glass. Its step scatters from glass to glass by 0.6 to 1.2 V, depending on the layer, so only the mean of many is a prediction. A state's shares are as our DFT code divides it among the atoms, and another division would give other shares.", "caution": "Some of these results are doubtful; see the notes after them.", "zero_of_the_shifts": "The blank only adds HfO₂ to HfO₂, which should shift nothing, yet its vacuum step lies 0.26 ± 0.05 V from that of the stack with no layer, for an unknown cause. So the zero of these shifts is unsure by about that much, and those from the blank were mostly more negative than the measured ones.", "threshold_shift_of_all_cells_V": {"mean": -0.667, "standard_error": 0.075, "cells": 128, "mean_from_the_stack_with_no_layer": -0.402}, "r2SCAN": {"vacuum_step_hafnia_less_silica_eV": -1.566, "slab_gap_eV": 3.533, "highest_filled_state_shares": {"O": 0.95, "Si": 0.01, "Hf": 0.02, "Dy": 0.02, "Ba": 0.0}, "lowest_empty_state_shares": {"O": 0.4, "Si": 0.0, "Hf": 0.6, "Dy": 0.0, "Ba": 0.0}, "threshold_shift_V": 0.77, "largest_force_left_eV_per_angstrom": 0.111, "dopants": {"Ba": {"effective_coordination_number": 6.25, "oxygen_bond_angstrom": 2.823, "share_of_its_oxygens_on_Si": 0.62, "share_of_its_oxygens_on_Hf": 0.5}, "Dy": {"effective_coordination_number": 5.13, "oxygen_bond_angstrom": 2.254, "share_of_its_oxygens_on_Si": 0.5, "share_of_its_oxygens_on_Hf": 0.58}}, "Si_O_Si_bridges": 39, "oxygens_on_one_Si": 18, "O_O_bonds": 0}, "structure_from_the_learned_potentials": {"cell_angstrom": [10.5, 10.5, 29.0], "elements": "O Si O O Si O O O Si O O O Si Si O O Si O O Si Si Si O O O O O O O Si Si O O Si O Si Si O Si O O O O O O O Si O O Si O Si O Si O Si O O O Si O O O Si O O Si Si O O O O O O Hf O O Hf O Hf O Hf O O Hf O O O O O O Hf O O Hf Hf O O Hf O Hf O O O O O O Hf Hf Hf O Hf O Hf Hf O Hf O O O O Hf O O O Hf Hf O O Hf O O O Hf O O Hf O O O Hf O O O Dy O Ba O O Dy O Dy O O O Dy O O O Dy Dy Ba O", "tags": "1110100111100111100000000110110111001101000010001111101001101001000010112221222212112121221121211111221121111122211211221122122112221211122212211111111111111111111", "positions_angstrom": [[0.87, 8.863, 14.007], [9.217, 0.652, 11.147], [5.974, 6.145, 9.118], [5.727, 4.44, 7.267], [4.33, 7.725, 11.865], [9.86, 3.636, 5.867], [4.069, 10.345, 7.606], [7.843, 7.661, 10.493], [1.24, 5.841, 11.438], [6.831, 3.759, 9.656], [4.942, 9.195, 12.365], [3.89, 1.062, 5.263], [5.192, 7.603, 6.051], [1.502, 2.124, 15.248], [1.65, 7.054, 10.375], [3.279, 5.649, 8.917], [1.696, 5.966, 9.131], [2.062, 2.992, 5.616], [9.553, 6.292, 6.025], [6.739, 4.906, 8.424], [4.602, 10.347, 6.06], [10.162, 10.208, 6.493], [0.714, 2.523, 7.803], [4.682, 3.587, 5.179], [3.867, 2.398, 7.522], [5.123, 9.813, 14.962], [1.819, 2.819, 13.782], [0.279, 1.008, 5.696], [8.722, 2.159, 8.616], [8.469, 8.633, 9.379], [3.622, 2.554, 5.902], [2.865, 7.708, 12.687], [3.586, 4.666, 14.71], [6.018, 9.616, 13.595], [6.201, 0.14, 6.228], [4.479, 6.776, 8.895], [8.21, 4.397, 13.925], [0.04, 1.438, 10.406], [4.22, 1.172, 8.548], [4.123, 3.203, 12.543], [7.399, 4.626, 5.291], [4.439, 8.884, 5.353], [8.222, 4.952, 7.738], [5.248, 6.187, 5.256], [5.902, 1.451, 8.906], [1.017, 6.368, 7.732], [5.783, 4.693, 5.674], [9.318, 7.638, 8.361], [7.975, 5.191, 12.472], [1.522, 7.473, 13.629], [3.363, 1.077, 9.857], [2.978, 3.946, 13.396], [2.238, 5.005, 12.376], [8.778, 4.847, 6.191], [5.147, 6.401, 12.245], [7.301, 9.563, 6.731], [8.658, 9.953, 5.952], [0.877, 4.873, 10.119], [6.625, 4.085, 14.338], [10.303, 7.266, 7.116], [7.811, 1.477, 10.848], [10.142, 0.188, 8.047], [4.367, 7.405, 7.422], [7.29, 2.129, 9.426], [7.586, 9.566, 8.333], [0.325, 8.695, 6.463], [10.347, 1.604, 8.814], [0.586, 2.57, 6.188], [0.36, 6.688, 12.569], [6.732, 8.081, 6.328], [9.226, 9.71, 10.378], [4.256, 7.765, 10.2], [8.745, 9.467, 21.807], [5.246, 6.744, 22.006], [1.746, 8.218, 23.392], [1.641, 6.543, 14.979], [3.488, 1.822, 23.815], [10.492, 0.382, 22.285], [5.239, 4.215, 21.809], [10.492, 5.631, 22.292], [0.018, 5.86, 20.184], [5.248, 8.217, 23.396], [3.459, 5.612, 20.214], [7.965, 8.487, 19.119], [6.994, 0.38, 22.293], [1.018, 3.342, 16.249], [6.992, 1.82, 23.821], [9.917, 10.295, 17.944], [10.496, 9.513, 23.759], [1.744, 6.744, 22.004], [6.827, 0.512, 13.486], [8.573, 3.781, 19.673], [1.742, 1.494, 22.0], [4.999, 9.847, 18.226], [8.74, 2.967, 23.396], [1.853, 6.654, 19.583], [3.069, 8.335, 19.688], [6.998, 8.316, 13.697], [5.139, 1.48, 19.164], [1.664, 1.368, 18.414], [1.74, 2.966, 23.393], [6.999, 9.514, 23.769], [8.095, 2.165, 16.183], [8.561, 1.847, 19.09], [3.495, 7.074, 23.815], [3.827, 3.083, 19.543], [6.389, 3.183, 18.878], [5.237, 4.914, 19.358], [8.574, 1.067, 14.419], [3.902, 10.254, 16.46], [10.492, 1.819, 23.817], [3.494, 5.631, 22.29], [8.745, 6.744, 22.005], [1.643, 9.9, 19.168], [1.928, 2.5, 19.975], [8.742, 1.497, 22.003], [9.266, 7.004, 18.946], [8.977, 4.982, 18.112], [3.498, 9.516, 23.767], [10.497, 7.071, 23.82], [0.202, 1.107, 15.345], [8.727, 10.356, 19.575], [5.251, 9.464, 21.81], [5.244, 1.493, 22.007], [5.52, 6.96, 19.009], [8.747, 8.218, 23.393], [6.993, 5.629, 22.294], [1.937, 5.986, 17.705], [4.919, 1.539, 17.173], [3.493, 0.38, 22.29], [6.983, 4.262, 23.77], [1.75, 9.465, 21.806], [0.166, 3.284, 19.524], [5.24, 2.968, 23.395], [3.393, 0.531, 20.154], [0.104, 0.336, 20.289], [5.052, 8.636, 19.762], [8.734, 4.216, 21.812], [6.997, 7.07, 23.821], [1.74, 4.215, 21.81], [3.426, 6.002, 16.269], [10.485, 4.262, 23.766], [3.489, 4.265, 23.767], [6.691, 0.306, 20.128], [8.452, 7.312, 12.475], [4.196, 7.725, 16.248], [2.59, 0.664, 12.061], [7.154, 5.308, 20.181], [8.994, 3.024, 13.742], [0.018, 5.403, 16.27], [2.797, 1.171, 15.502], [0.093, 9.279, 16.044], [0.455, 8.184, 19.329], [4.894, 4.923, 17.317], [8.884, 5.536, 14.874], [10.075, 1.954, 17.483], [9.568, 0.477, 12.675], [9.717, 7.342, 17.052], [8.635, 9.826, 15.413], [5.879, 4.444, 12.158], [6.194, 3.173, 16.408], [6.887, 8.002, 16.375], [2.143, 9.524, 17.239]]}, "structure_after_r2SCAN": {"cell_angstrom": [10.5, 10.5, 29.0], "elements": "O Si O O Si O O O Si O O O Si Si O O Si O O Si Si Si O O O O O O O Si Si O O Si O Si Si O Si O O O O O O O Si O O Si O Si O Si O Si O O O Si O O O Si O O Si Si O O O O O O Hf O O Hf O Hf O Hf O O Hf O O O O O O Hf O O Hf Hf O O Hf O Hf O O O O O O Hf Hf Hf O Hf O Hf Hf O Hf O O O O Hf O O O Hf Hf O O Hf O O O Hf O O Hf O O O Hf O O O Dy O Ba O O Dy O Dy O O O Dy O O O Dy Dy Ba O", "tags": "1110100111100111100000000110110111001101000010001111101001101001000010112221222212112121221121211111221121111122211211221122122112221211122212211111111111111111111", "positions_angstrom": [[0.946, 9.049, 13.792], [9.232, 0.607, 11.097], [5.944, 6.089, 9.178], [5.727, 4.44, 7.267], [4.372, 7.837, 11.755], [9.86, 3.636, 5.867], [4.069, 10.345, 7.606], [7.759, 7.656, 10.422], [1.235, 5.931, 11.353], [6.835, 3.735, 9.628], [4.974, 9.329, 12.152], [3.89, 1.062, 5.263], [5.192, 7.603, 6.051], [1.479, 2.237, 14.975], [1.675, 7.105, 10.273], [3.303, 5.623, 8.91], [1.724, 5.961, 9.093], [2.062, 2.992, 5.616], [9.553, 6.292, 6.025], [6.739, 4.906, 8.424], [4.602, 10.347, 6.06], [10.162, 10.208, 6.493], [0.714, 2.523, 7.803], [4.682, 3.587, 5.179], [3.867, 2.398, 7.522], [5.149, 9.946, 14.708], [1.816, 2.919, 13.51], [0.279, 1.008, 5.696], [8.73, 2.168, 8.586], [8.45, 8.617, 9.359], [3.622, 2.554, 5.902], [2.898, 7.862, 12.54], [3.591, 4.695, 14.561], [6.048, 9.765, 13.353], [6.201, 0.14, 6.228], [4.479, 6.776, 8.895], [8.226, 4.476, 13.592], [0.052, 1.406, 10.387], [4.22, 1.172, 8.548], [4.163, 3.346, 12.332], [7.399, 4.626, 5.291], [4.439, 8.884, 5.353], [8.222, 4.952, 7.738], [5.248, 6.187, 5.256], [5.901, 1.443, 8.881], [1.017, 6.368, 7.732], [5.783, 4.693, 5.674], [9.318, 7.638, 8.361], [8.003, 5.222, 12.127], [1.546, 7.634, 13.436], [3.345, 1.102, 9.841], [3.013, 4.03, 13.205], [2.274, 5.173, 12.291], [8.778, 4.847, 6.191], [5.169, 6.522, 12.182], [7.301, 9.563, 6.731], [8.658, 9.953, 5.952], [0.871, 4.912, 10.088], [6.646, 4.156, 13.989], [10.303, 7.266, 7.116], [7.833, 1.41, 10.777], [10.142, 0.188, 8.047], [4.367, 7.405, 7.422], [7.296, 2.1, 9.39], [7.586, 9.566, 8.333], [0.325, 8.695, 6.463], [10.347, 1.604, 8.814], [0.586, 2.57, 6.188], [0.362, 6.835, 12.429], [6.732, 8.081, 6.328], [9.257, 9.638, 10.378], [4.257, 7.831, 10.108], [8.717, 9.62, 21.446], [5.218, 6.897, 21.646], [1.718, 8.372, 23.031], [1.628, 6.673, 14.755], [3.46, 1.976, 23.455], [10.464, 0.535, 21.925], [5.211, 4.368, 21.449], [10.464, 5.784, 21.932], [-0.017, 6.007, 19.835], [5.22, 8.371, 23.036], [3.435, 5.767, 19.859], [7.948, 8.637, 18.772], [6.966, 0.533, 21.932], [1.013, 3.473, 15.96], [6.964, 1.973, 23.46], [9.88, 10.474, 17.631], [10.468, 9.667, 23.398], [1.716, 6.897, 21.643], [6.824, 0.676, 13.252], [8.549, 3.95, 19.316], [1.714, 1.648, 21.639], [4.994, 9.981, 17.876], [8.712, 3.12, 23.036], [1.827, 6.811, 19.257], [3.053, 8.487, 19.365], [7.029, 8.474, 13.478], [5.109, 1.635, 18.796], [1.635, 1.517, 18.083], [1.712, 3.119, 23.032], [6.971, 9.667, 23.408], [8.027, 2.335, 15.926], [8.529, 2.014, 18.788], [3.467, 7.227, 23.455], [3.798, 3.245, 19.169], [6.346, 3.326, 18.517], [5.213, 5.067, 19.007], [8.537, 1.203, 14.231], [3.858, 10.322, 16.15], [10.464, 1.972, 23.456], [3.466, 5.784, 21.93], [8.717, 6.898, 21.644], [1.625, 10.052, 18.86], [1.905, 2.667, 19.616], [8.714, 1.65, 21.643], [9.252, 7.162, 18.588], [8.969, 5.131, 17.743], [3.47, 9.67, 23.407], [10.469, 7.225, 23.46], [0.17, 1.24, 15.108], [8.689, 10.521, 19.233], [5.223, 9.618, 21.45], [5.216, 1.646, 21.646], [5.486, 7.123, 18.674], [8.719, 8.371, 23.033], [6.965, 5.783, 21.934], [1.897, 6.104, 17.406], [4.843, 1.681, 16.828], [3.465, 0.534, 21.929], [6.955, 4.416, 23.41], [1.722, 9.618, 21.446], [0.145, 3.445, 19.152], [5.212, 3.121, 23.035], [3.371, 0.686, 19.801], [0.074, 0.5, 19.944], [5.035, 8.797, 19.424], [8.706, 4.37, 21.452], [6.969, 7.223, 23.461], [1.712, 4.368, 21.449], [3.383, 6.156, 15.997], [10.457, 4.415, 23.406], [3.461, 4.418, 23.407], [6.649, 0.454, 19.774], [8.469, 7.337, 12.374], [4.084, 7.917, 15.96], [2.485, 0.622, 12.021], [7.135, 5.465, 19.818], [9.084, 3.142, 13.513], [-0.028, 5.519, 15.943], [2.75, 1.235, 15.166], [0.053, 9.417, 15.788], [0.423, 8.334, 18.98], [4.912, 5.113, 16.989], [8.867, 5.703, 14.478], [10.048, 2.126, 17.19], [9.614, 0.476, 12.613], [9.692, 7.48, 16.696], [8.577, 9.978, 15.221], [5.878, 4.57, 11.815], [6.093, 3.325, 16.049], [6.82, 8.126, 16.105], [2.09, 9.646, 16.956]]}, "notes_on_the_results": {"known_limit": "Where our DFT code holds a lanthanide's 4f shell in the core, it uses pslibrary's PAW files with an added f projector. That projector was set by agreement with VASP, so a repeat in VASP isn't wholly independent. "}, "run_times": ["melt and quench of 2 cells with the learned potential PET-MAD, 64 runs (163 atoms): 2,041 to 4,757 s each on 4 vCPUs (AMD EPYC, Intel Xeon).", "r²SCAN relaxation in our DFT code, 128 runs (163 atoms): 119 to 1,450 s each on 16 vCPUs (AMD EPYC, Intel Xeon).", "HSE06 single point in our DFT code, 4 runs (163 atoms): 458 to 1,595 s each on 16 vCPUs (AMD EPYC, Intel Xeon)."]}